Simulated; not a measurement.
{"formula": "CsPuBr6", "space_group": "R-3m", "property": "effective masses", "method": {"name": "r²SCAN+rVV10 without spin–orbit coupling or phonons, as the bare bands' conductivity masses, averaged over each edge's carriers at 300 K", "program": "The DFT code and BoltzTraP2 26.3.1", "known_error": "We have no test on magnets or on bands as narrow as its electrons', whose masses depend strongly on the functional, and whose real carriers often hop as small polarons."}, "notes": ["A carrier's mass is the harmonic mean over directions.", "The distance to the next band is the least at one k-point, among the states within 0.1 eV of the edge.", "The masses are averaged over magnetic domains.", "The moments are held in their order, which a real crystal may have lost at 300 K. Another order, even of nearly the same energy, can halve or double a heavy mass.", "In reality an actinide's 5f bands are much changed by spin–orbit coupling and by correlation, which are left out, so the figures for any edge that is made of them are only a rough guide.", "The remaining notes are on the crystal's structure and ground state.", "A partly filled 5f shell has several states in r²SCAN, and a calculation can end in one that is up to 0.1 eV per atom above the lowest, with another gap and another ranking of the magnetic orders.", "r²SCAN puts the filled 5f levels of plutonium too high and the empty ones too low, so the real gap may be much wider than r²SCAN's, as it was by 1.5 to 2 eV in our tests of three dioxides.", "The ground state's two gaps alone don't show whether spin–orbit coupling has inverted the bands.", "r²SCAN+rVV10 can choose the wrong magnetic order, or give one to a crystal that really has none."], "caution": "Some of these results are doubtful; see the notes after them.", "values": {"electron_mass_mₑ": 7.7, "electron_masses_by_direction_mₑ": {"in the ab plane": 6.8, "along c": 11}, "electron_density_of_states_mass_mₑ": 5.9, "effective_density_of_conduction_states_at_300_K_per_cm3": 3.6e+20, "distance_to_the_next_conduction_band_of_its_spin_eV": 0.22, "hole_mass_mₑ": 1.3, "hole_masses_by_direction_mₑ": {"in the ab plane": 1.2, "along c": 1.8}, "hole_density_of_states_mass_mₑ": 1.3, "effective_density_of_valence_states_at_300_K_per_cm3": 3.6e+19, "distance_to_the_next_valence_band_of_its_spin_eV": 0.34}, "structure": {"cell": {"a": 10.311, "c": 9.514}, "sites": [["Cs", "3a", 0, 0, 0], ["Pu", "3b", 0, 0, 0.5], ["Br", "18h", 0.1212, 0.8788, 0.6658]], "relaxed_in": "r²SCAN+rVV10", "starting_structure": "a calculated one from the Alexandria database"}, "ground_state": {"method": "r²SCAN+rVV10", "program": "dft", "energy_above_hull_meV_per_atom": 82, "magnetic_order": "antiferromagnetic"}, "notes_on_the_results": {"notes": ["The gap of these bands, 0.37 eV, is well under HSE06's, 1.12, so their edges may be other states than the real ones, or have other shapes.", "The magnetic cell is twice as large as the crystal's primitive cell. That folds the bands, so the next band can be the same one, brought from another wavevector.", "The remaining notes are on the crystal's structure and ground state.", "The ground state's moments on plutonium are the spins alone, without the orbital moments that spin–orbit coupling brings. The real moments on plutonium, and their order, may be quite different, or they may vanish."]}, "run_times": {"this_property": ["r²SCAN+rVV10 single point with band energies, 5 runs (16 atoms, 80 k-points, spin-polarised): from 31 s (bands at 38 k-points) to 4.3 min (bands at 320 k-points) on 16 vCPUs, summing to 12 min.", "BoltzTraP2, band interpolation and Boltzmann transport (16 atoms, 14 bands, 276 irreducible k-points): 5 s on 4 vCPUs (Intel Xeon).", "Together these used 3.2 vCPU-hours."]}}